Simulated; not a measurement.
{"formula": "Pu2OBr8", "space_group": "Immm", "property": "effective masses", "method": {"name": "r²SCAN+rVV10 without spin–orbit coupling or phonons, as the bare bands' conductivity masses, averaged over each edge's carriers at 300 K", "program": "The DFT code and BoltzTraP2 26.3.1"}, "notes": ["A carrier's mass is the harmonic mean over directions.", "The distance to the next band is the least at one k-point, among the states within 0.1 eV of the edge.", "The masses are averaged over magnetic domains.", "The moments are held in their order, which a real crystal may have lost at 300 K. Another order, even of nearly the same energy, can halve or double a heavy mass.", "Values are capped at 50 mₑ. A heavier mass is only rough, and the interpolation's noise can make it far too light.", "In reality an actinide's 5f bands are much changed by spin–orbit coupling and by correlation, which are left out, so the figures for any edge that is made of them are only a rough guide.", "The remaining notes are on the crystal's structure and ground state.", "A partly filled 5f shell has several states in r²SCAN, and a calculation can end in one that is up to 0.1 eV per atom above the lowest, with another gap and another ranking of the magnetic orders.", "r²SCAN puts the filled 5f levels of plutonium too high and the empty ones too low, so the real gap may be much wider than r²SCAN's, as it was by 1.5 to 2 eV in our tests of three dioxides.", "r²SCAN+rVV10 can choose the wrong magnetic order, or give one to a crystal that really has none."], "caution": "Some of these results are doubtful; see the notes after them.", "structure": {"cell": {"a": 5.621, "b": 10.431, "c": 13.416}, "sites": [["Pu", "4i", 0, 0, 0.1509], ["O", "2a", 0, 0, 0], ["Br", "4i", 0, 0, 0.3481], ["Br", "4j", 0.5, 0, 0.1408], ["Br", "8l", 0, 0.2517, 0.1463]], "relaxed_in": "r²SCAN+rVV10", "starting_structure": "a calculated one from the Alexandria database"}, "values": {"electron_mass_mₑ": 12, "electron_masses_by_direction_mₑ": {"along a": 4.1, "along c": "over 50", "along b": "over 50"}, "electron_density_of_states_mass_mₑ": 7.9, "effective_density_of_conduction_states_at_300_K_per_cm3": 5.5e+20, "distance_to_the_next_conduction_band_of_its_spin_eV": 0.06, "hole_mass_mₑ": 7.4, "hole_masses_by_direction_mₑ": {"along a": 3.6, "along b": 15, "along c": 16}, "hole_density_of_states_mass_mₑ": 7.7, "effective_density_of_valence_states_at_300_K_per_cm3": 5.4e+20, "distance_to_the_next_valence_band_of_its_spin_eV": 0.0}, "ground_state": {"method": "r²SCAN+rVV10", "program": "dft", "energy_above_hull_meV_per_atom": 201, "magnetic_order": "antiferromagnetic"}, "notes_on_the_results": {"notes": ["Electrons: 4.12 mₑ along a, 160 along c and 270 along b, with a harmonic mean of 11.9. Their density-of-states mass, with all bands and valleys, is 7.86 mₑ. At the edge's own wavevector, the next band of its spin lies 0.11 eV higher. Among the states within 0.1 eV of the edge, that vertical distance falls to about 0.06 eV.", "The gap of these bands, 0.54 eV, is well under HSE06's, 1.14, so their edges may be other states than the real ones, or have other shapes.", "The magnetic cell is twice as large as the crystal's primitive cell. That folds the bands, so the next band can be the same one, brought from another wavevector.", "The remaining notes are on the crystal's structure and ground state.", "The crystal's relaxation moved far from the starting structure.", "The ground state's moments on plutonium are the spins alone, without the orbital moments that spin–orbit coupling brings. The real moments on plutonium, and their order, may be quite different, or they may vanish.", "In its magnetic order, a distortion strains the crystal by up to 0.4% and shifts atoms by up to 0.05 Å, which is averaged out in the structure that is given."], "on_the_method": {"known_error": "We have no test on magnets or on bands as narrow as its electrons' and holes', whose masses depend strongly on the functional, and whose real carriers often hop as small polarons."}}, "run_times": {"this_property": ["r²SCAN+rVV10 single point with band energies, 8 runs (22 atoms, 80 k-points, spin-polarised): from 3.2 min to 9.8 min (both of those: bands at 160 k-points) on 16 vCPUs, summing to 61 min.", "BoltzTraP2, band interpolation and Boltzmann transport (22 atoms, 34 bands, 240 irreducible k-points): 9 s on 4 vCPUs (AMD EPYC).", "Together these used 16 vCPU-hours."]}}